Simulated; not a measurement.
{"material": "Pnma NiSi(111) on P6₃/mmc Ti₃SiC₂(10-12)", "family": "joints between two conductors", "design": {"substrate": "Ti3SiC2", "film": "NiSi", "fit": 1}, "method": "One abrupt interface between two stoichiometric slabs in vacuum, at 0 K, with the film strained to the substrate. Indices are on the axes of each space group's standard setting. Each crystal was relaxed beforehand in r²SCAN+rVV10 in VASP. The learned potential PET-MAD ranked its faces and endings, and with D3 chose the arrangement, and but for magnetic metals and some other magnets set the film's thinning and inner displacements and each slab's far face, which DFT holds as they are. r²SCAN+rVV10 in our DFT code (PAW, 480 eV, dipole correction) relaxed up to 6 Å on each side of the interface, and the same atoms of each slab alone, for up to three pairs of endings. The values are those of the pair with the highest work of separation less the cost of its two cuts, which is the potential's less what the bare slabs gain in DFT.", "check_against_measurements": {"summary": "The works were compared with published values for 30 pairs. The 6 pairs of solid elements, whose values rest on estimated surface energies, were 0.27 J/m² off (root mean square), but the 24 of a metal on a carbide, nitride or boride, mostly measured as liquid drops and then raised by 28% (the median by which the solid metals' calculated surface energies exceed their liquids' measured surface tensions), were 1.3 J/m² too high on average, and their differences hardly beat predicting none (1.15 against 1.26 J/m²). The work functions of 41 faces, nearly all of elements, were 0.31 eV off, and 0.11 eV too low on average. Works between other compounds, and the distance, are unchecked. About a fifth of the library was added after this comparison: most of its magnets, ordered alloys and semimetals, every crystal of over 24 atoms, and those with Pr, Nd or a noble gas.", "properties": {"work of separation": {"bar": "missed, with an error in a change of 1.18 J/m², against a bar of 0.45 and 1.44 for predicting no change", "least_change_taken_as_resolved": "1.45 J/m²"}, "contact potential": {"bar": "missed, with an error in a change of 0.41 eV, against a bar of 0.30 and 0.82 for predicting no change", "least_change_taken_as_resolved": "0.45 eV"}}}, "warnings": ["Nothing tests how far the two crystals would react in time, or whether this interface could be grown. Other faces, endings or oxygen contents can give very different values."], "substrate": {"formula": "Ti3SiC2", "space_group": "P6_3/mmc", "lattice_lengths_A": [3.066, 3.066, 17.651], "face": "(10-12)", "cells_in_the_ending": 1, "outer_planes_before_relaxing": "SiC, Ti at 0.3 Å, C at 0.8 Å, Ti₃ at 1.3 Å (the cut goes through a plane of TiSi₂C₂, and leaves it partly filled, with SiC)", "on_the_relaxed_bare_face": "each element's outermost atom lies at a depth of 0.0 Å for Si, 0.0 Å for C and 0.2 Å for Ti", "bare_work_function_eV": 4.61}, "film": {"formula": "NiSi", "space_group": "Pnma", "lattice_lengths_A": [5.109, 3.329, 5.567], "face": "(111)", "cells_in_the_ending": 1, "outer_planes_before_relaxing": "Ni, NiSi at 0.8 Å, NiSi₂ at 1.2 Å, Si at 1.5 Å (the cut goes through a plane of Ni₂, and leaves it partly filled, with Ni)", "on_the_relaxed_bare_face": "each element's outermost atom lies at a depth of 0.0 Å for Ni and 0.3 Å for Si", "note": "The lattice lengths are the unstrained crystal's, and the bare levels the strained film's.", "bare_work_function_eV": 4.79}, "fit": "3 cells of NiSi(111) on 2 of Ti₃SiC₂(10-12), with [1-10] along [1-210], in 113.0 Å² and 240 atoms; the film is strained by +1.6% and −2.3% in the plane and +0.5% along its normal", "values": {"work_of_separation_J_per_m2": 3.22, "shortest_distance_across_A": 1.84, "contact_potential_eV": 0.18}, "standard_errors": {}, "definitions": {"work_of_separation_J_per_m2": "The energy to part the interface into two relaxed slabs, with the film still strained.", "shortest_distance_across_A": "The shortest distance between an atom of the substrate and one of the film.", "contact_potential_eV": "The film's work function less the substrate's, on the bare faces that join."}, "search": ["the learned potential PET-MAD, with D3's dispersion, relaxed 96 placings of 6 pairs of endings, and has a work of separation of 3.68 J/m² for this one", "Ti₃SiC₂ ends, before relaxing and in one cell of its face, in SiC, Ti at 0.3 Å, C at 0.8 Å, Ti₃ at 1.3 Å (the cut goes through a plane of TiSi₂C₂, and leaves it partly filled, with SiC)", "NiSi ends, before relaxing and in one cell of its face, in Ni, NiSi at 0.8 Å, NiSi₂ at 1.2 Å, Si at 1.5 Å (the cut goes through a plane of Ni₂, and leaves it partly filled, with Ni)"], "other_endings": ["in the same DFT with NiSi ending in Ni₂, NiSi at 1.1 Å, NiSi₂ at 1.4 Å, Si at 1.8 Å, which ranks 0.28 J/m² behind: contact potential −0.10 eV and work of separation 3.04 J/m², with a bare work function of 4.51 eV for NiSi and Ni–C nearest across (its joined cell's furthest atom, of Si, moved 1.42 Å; less sure, for a rearranged joined cell)", "in the same DFT with NiSi ending in NiSi, NiSi₂ at 0.4 Å, Si at 0.8 Å, Ni₂ at 1.6 Å, which ranks 0.43 J/m² behind: contact potential +0.26 eV and work of separation 2.89 J/m², with a bare work function of 4.87 eV for NiSi and Si–C nearest across (its joined cell's furthest atom, of Si, moved 0.81 Å)"], "bonding": "shortest distance across 1.84 Å (Si–C, the film's atom first); contacts within 1.17 times their covalent radii and 0.7 Å of both atoms' shortest: Si–C 4.4 per nm² at 1.84–1.95 Å, Ni–C 3.5 per nm² at 1.87–2.12 Å, Ni–Si 2.7 per nm² at 2.32–2.48 Å, Ni–Ti 10.6 per nm² at 2.38–3.07 Å, Si–Si 1.8 per nm² at 2.44–2.55 Å, Si–Ti 7.1 per nm² at 2.49–3.01 Å", "structure": {"cell_A": [[6.132, 0.0, 0.0], [0.0, 18.432, 0.0], [0.0, 0.0, 38.4]], "symbols": "C Si Ti C Ti Ti Ti Ti C Ti C Si Si C Ti C Ti Ti Ti Ti C Ti C Si Si C Ti C Ti Ti Ti Ti C Ti C Si Si C Ti C Ti Ti Ti Ti C Ti C Si Si C Ti C Ti Ti Ti Ti C Ti Si C C Si Ti C Ti Ti Ti Ti C Ti C Si Si C Ti C Ti Ti Ti Ti C Ti C Si Si C Ti C Ti Ti Ti Ti C Ti C Si Si C Ti C Ti Ti Ti Ti C Ti C Si Si C Ti C Ti Ti Ti Ti C Ti Si C Ni Si Ni Si Si Ni Si Ni Ni Si Ni Si Si Ni Si Ni Ni Si Ni Si Si Ni Si Ni Ni Si Ni Si Si Ni Si Ni Ni Si Ni Si Si Ni Si Ni Ni Si Ni Si Si Ni Si Ni Ni Si Ni Si Si Ni Si Ni Ni Si Ni Si Si Ni Si Ni Ni Si Ni Si Si Ni Si Ni Ni Si Ni Si Si Ni Si Ni Ni Si Ni Si Si Ni Si Ni Ni Si Ni Si Si Ni Si Ni Ni Si Ni Si Si Ni Si Ni Ni Si Ni Si Si Ni Si Ni Ni Si Ni Si Si Ni Si Ni", "substrate_atoms": 120, "positions_from_the_learned_potential_A": [[1.53, 4.42, 6.96], [1.54, 10.59, 7.27], [0.0, 12.73, 7.19], [1.53, 14.02, 7.52], [0.0, 3.59, 7.81], [0.0, 15.43, 8.17], [1.53, 6.0, 8.14], [6.13, 8.72, 8.29], [1.53, 16.9, 8.5], [6.13, 18.17, 9.07], [0.0, 5.16, 9.29], [6.13, 11.17, 9.36], [1.53, 1.94, 9.39], [1.53, 7.86, 9.34], [1.53, 13.35, 9.62], [6.13, 14.69, 10.13], [1.53, 4.37, 10.5], [1.53, 16.16, 10.63], [6.13, 6.92, 10.58], [1.53, 9.46, 10.76], [3.07, 17.64, 11.08], [1.53, 0.5, 11.63], [1.53, 5.95, 11.83], [1.53, 11.91, 11.86], [6.13, 2.69, 11.89], [6.13, 8.66, 11.93], [3.07, 14.11, 12.13], [1.53, 15.42, 12.66], [0.0, 5.14, 12.98], [0.0, 16.9, 13.14], [1.53, 7.69, 13.14], [3.07, 10.23, 13.3], [1.53, 18.38, 13.62], [6.13, 1.25, 14.14], [3.07, 6.74, 14.34], [0.06, 12.66, 14.36], [1.53, 3.46, 14.39], [1.53, 9.44, 14.46], [1.53, 14.85, 14.67], [6.12, 16.14, 15.22], [1.54, 5.93, 15.49], [1.54, 17.61, 15.66], [0.0, 8.49, 15.69], [1.53, 11.02, 15.83], [3.06, 0.65, 16.15], [1.53, 2.0, 16.59], [1.54, 7.54, 16.86], [1.37, 13.43, 16.91], [6.07, 4.18, 16.7], [6.11, 10.21, 17.03], [3.03, 15.56, 17.34], [1.52, 16.91, 17.75], [0.02, 6.62, 17.95], [6.13, 18.4, 18.13], [1.54, 9.31, 18.13], [3.04, 11.98, 18.41], [1.51, 1.45, 18.54], [0.04, 2.89, 18.97], [1.6, 4.75, 18.6], [1.51, 11.0, 19.49], [4.6, 4.42, 6.96], [4.6, 10.59, 7.27], [3.07, 12.73, 7.19], [4.6, 14.02, 7.52], [3.07, 3.59, 7.81], [3.07, 15.43, 8.17], [4.6, 6.0, 8.14], [3.07, 8.72, 8.29], [4.6, 16.9, 8.5], [3.07, 18.17, 9.07], [3.07, 5.16, 9.29], [3.06, 11.17, 9.36], [4.6, 1.94, 9.39], [4.6, 7.86, 9.34], [4.6, 13.35, 9.62], [3.07, 14.69, 10.13], [4.6, 4.37, 10.5], [4.6, 16.16, 10.63], [3.07, 6.92, 10.58], [4.6, 9.46, 10.76], [0.0, 17.64, 11.08], [4.6, 0.5, 11.63], [4.6, 5.95, 11.83], [4.6, 11.91, 11.86], [3.06, 2.69, 11.89], [3.07, 8.66, 11.93], [0.0, 14.11, 12.13], [4.6, 15.42, 12.66], [3.07, 5.14, 12.98], [3.07, 16.9, 13.14], [4.6, 7.69, 13.14], [6.13, 10.23, 13.3], [4.6, 18.38, 13.62], [3.07, 1.25, 14.14], [0.01, 6.74, 14.34], [2.99, 12.65, 14.3], [4.6, 3.46, 14.39], [4.6, 9.46, 14.47], [4.59, 14.82, 14.69], [3.07, 16.11, 15.26], [4.61, 5.96, 15.48], [4.58, 17.61, 15.69], [3.08, 8.49, 15.69], [4.59, 11.06, 15.83], [6.13, 0.65, 16.13], [4.6, 1.97, 16.61], [4.62, 7.54, 16.9], [4.78, 13.47, 17.03], [3.14, 4.17, 16.7], [3.08, 10.27, 17.05], [6.13, 15.66, 17.27], [4.56, 16.94, 17.8], [3.09, 6.67, 17.96], [3.01, 18.36, 18.18], [4.58, 9.29, 18.21], [6.08, 11.75, 18.41], [4.62, 1.45, 18.62], [3.06, 2.73, 18.98], [4.59, 4.84, 18.89], [4.52, 10.92, 19.65], [3.22, 10.24, 31.44], [5.4, 9.85, 31.15], [1.03, 11.36, 30.83], [3.6, 6.9, 30.8], [1.25, 6.21, 30.93], [5.83, 7.71, 30.53], [1.56, 9.08, 30.43], [3.78, 8.83, 29.59], [4.82, 11.29, 29.39], [0.94, 11.03, 28.64], [0.69, 6.36, 28.47], [5.47, 8.13, 28.27], [2.98, 7.1, 28.24], [1.61, 8.88, 28.07], [3.39, 10.36, 27.88], [5.65, 10.11, 27.14], [4.69, 6.4, 26.86], [0.81, 6.16, 26.16], [2.59, 7.63, 25.95], [1.22, 9.39, 25.8], [4.89, 8.39, 25.74], [3.52, 10.14, 25.59], [3.25, 5.47, 25.38], [1.4, 11.39, 24.65], [0.46, 7.68, 24.36], [2.7, 7.38, 23.67], [4.46, 8.92, 23.52], [3.05, 10.68, 23.22], [0.55, 9.71, 23.23], [3.36, 5.24, 23.08], [5.13, 6.73, 22.91], [1.26, 6.49, 22.09], [2.2, 8.92, 22.03], [4.64, 8.59, 21.32], [0.04, 10.11, 20.61], [2.86, 5.64, 20.68], [2.92, 10.16, 20.32], [5.07, 6.46, 20.6], [0.69, 7.92, 20.21], [2.98, 7.88, 20.0], [1.18, 4.1, 31.44], [3.36, 3.71, 31.15], [5.12, 5.22, 30.83], [1.55, 0.76, 30.8], [5.34, 0.07, 30.93], [3.78, 1.57, 30.53], [5.64, 2.94, 30.43], [1.74, 2.69, 29.59], [2.78, 5.15, 29.39], [5.03, 4.89, 28.64], [4.78, 0.22, 28.47], [3.43, 1.99, 28.27], [0.94, 0.96, 28.24], [5.7, 2.73, 28.07], [1.35, 4.21, 27.88], [3.61, 3.97, 27.14], [2.65, 0.26, 26.86], [4.9, 0.01, 26.16], [0.55, 1.48, 25.95], [5.31, 3.24, 25.8], [2.84, 2.24, 25.74], [1.47, 4.0, 25.59], [1.21, 17.76, 25.38], [5.51, 5.22, 24.66], [4.59, 1.53, 24.45], [0.72, 1.29, 23.7], [2.47, 2.78, 23.55], [1.08, 4.53, 23.3], [4.76, 3.49, 23.28], [1.39, 17.53, 23.05], [3.18, 0.59, 23.02], [5.47, 0.32, 22.29], [0.29, 2.76, 21.89], [2.56, 2.37, 21.4], [4.33, 3.87, 21.01], [0.47, 17.4, 20.77], [0.42, 4.77, 20.8], [3.28, 18.35, 20.94], [4.86, 1.45, 20.51], [1.12, 1.03, 20.33], [5.27, 16.39, 31.44], [1.32, 16.0, 31.15], [3.07, 17.51, 30.83], [5.64, 13.04, 30.8], [3.3, 12.36, 30.93], [1.74, 13.86, 30.53], [3.6, 15.23, 30.43], [5.83, 14.98, 29.59], [0.73, 17.44, 29.39], [2.98, 17.18, 28.64], [2.73, 12.5, 28.47], [1.38, 14.28, 28.27], [5.02, 13.24, 28.24], [3.66, 15.02, 28.07], [5.44, 16.5, 27.88], [1.57, 16.25, 27.14], [0.6, 12.54, 26.86], [2.86, 12.3, 26.16], [4.64, 13.77, 25.95], [3.27, 15.53, 25.8], [0.8, 14.53, 25.74], [5.56, 16.29, 25.59], [5.3, 11.62, 25.38], [3.48, 17.47, 24.67], [2.48, 13.82, 24.4], [4.76, 13.65, 23.66], [0.43, 15.04, 23.36], [5.16, 16.76, 23.24], [2.75, 15.73, 23.14], [5.34, 11.46, 23.04], [1.05, 12.88, 22.85], [3.3, 12.73, 22.25], [4.45, 15.07, 21.75], [0.49, 14.73, 20.86], [2.31, 16.13, 20.85], [5.0, 12.34, 20.82], [4.52, 16.52, 19.7], [1.23, 12.53, 20.63], [2.88, 14.03, 20.28], [4.94, 14.17, 19.35]], "relaxed_positions_A": [[1.53, 4.42, 6.96], [1.54, 10.59, 7.27], [0.0, 12.73, 7.19], [1.53, 14.02, 7.52], [0.0, 3.59, 7.81], [0.0, 15.43, 8.17], [1.53, 6.0, 8.14], [6.13, 8.72, 8.29], [1.53, 16.9, 8.5], [6.13, 18.17, 9.07], [0.0, 5.16, 9.29], [6.13, 11.17, 9.36], [1.53, 1.94, 9.39], [1.53, 7.86, 9.34], [1.53, 13.35, 9.62], [6.13, 14.69, 10.13], [1.53, 4.37, 10.5], [1.53, 16.16, 10.63], [6.13, 6.92, 10.58], [1.53, 9.46, 10.76], [3.07, 17.64, 11.08], [1.53, 0.5, 11.63], [1.53, 5.95, 11.83], [1.53, 11.91, 11.86], [6.13, 2.69, 11.89], [6.13, 8.66, 11.93], [3.07, 14.11, 12.13], [1.53, 15.42, 12.66], [0.0, 5.14, 12.98], [0.0, 16.9, 13.14], [1.53, 7.69, 13.14], [3.07, 10.23, 13.3], [1.53, 18.38, 13.62], [6.13, 1.25, 14.15], [3.07, 6.75, 14.34], [-0.0, 12.67, 14.37], [1.54, 3.45, 14.37], [1.54, 9.45, 14.46], [1.53, 14.85, 14.68], [6.12, 16.15, 15.23], [1.54, 5.93, 15.49], [1.53, 17.61, 15.66], [0.0, 8.48, 15.68], [1.53, 11.04, 15.83], [3.06, 0.64, 16.17], [1.53, 1.98, 16.59], [1.54, 7.54, 16.87], [1.44, 13.44, 16.95], [6.1, 4.19, 16.75], [6.12, 10.21, 17.05], [3.03, 15.56, 17.33], [1.52, 16.9, 17.76], [0.01, 6.63, 17.96], [6.13, 18.4, 18.14], [1.55, 9.3, 18.13], [3.05, 11.96, 18.42], [1.51, 1.44, 18.55], [0.04, 2.89, 19.0], [1.63, 4.81, 18.8], [1.54, 11.02, 19.52], [4.6, 4.42, 6.96], [4.6, 10.59, 7.27], [3.07, 12.73, 7.19], [4.6, 14.02, 7.52], [3.07, 3.59, 7.81], [3.07, 15.43, 8.17], [4.6, 6.0, 8.14], [3.07, 8.72, 8.29], [4.6, 16.9, 8.5], [3.07, 18.17, 9.07], [3.07, 5.16, 9.29], [3.06, 11.17, 9.36], [4.6, 1.94, 9.39], [4.6, 7.86, 9.34], [4.6, 13.35, 9.62], [3.07, 14.69, 10.13], [4.6, 4.37, 10.5], [4.6, 16.16, 10.63], [3.07, 6.92, 10.58], [4.6, 9.46, 10.76], [0.0, 17.64, 11.08], [4.6, 0.5, 11.63], [4.6, 5.95, 11.83], [4.6, 11.91, 11.86], [3.06, 2.69, 11.89], [3.07, 8.66, 11.93], [0.0, 14.11, 12.13], [4.6, 15.42, 12.66], [3.07, 5.14, 12.98], [3.07, 16.9, 13.14], [4.6, 7.69, 13.14], [6.13, 10.23, 13.3], [4.6, 18.38, 13.62], [3.07, 1.25, 14.15], [0.01, 6.74, 14.34], [3.07, 12.66, 14.34], [4.59, 3.44, 14.37], [4.6, 9.45, 14.47], [4.6, 14.84, 14.7], [3.06, 16.12, 15.26], [4.6, 5.95, 15.48], [4.58, 17.62, 15.69], [3.07, 8.49, 15.68], [4.6, 11.05, 15.85], [6.13, 0.64, 16.14], [4.59, 1.98, 16.63], [4.62, 7.53, 16.9], [4.74, 13.48, 17.08], [3.11, 4.16, 16.72], [3.08, 10.27, 17.04], [6.14, 15.64, 17.28], [4.57, 16.92, 17.85], [3.08, 6.68, 17.98], [3.0, 18.35, 18.22], [4.59, 9.29, 18.19], [6.11, 11.76, 18.45], [4.61, 1.43, 18.65], [3.06, 2.71, 19.02], [4.57, 4.86, 19.01], [4.56, 10.86, 19.68], [3.2, 10.24, 31.54], [5.38, 9.85, 31.25], [1.0, 11.36, 30.93], [3.57, 6.9, 30.9], [1.23, 6.21, 31.03], [5.8, 7.71, 30.63], [1.53, 9.08, 30.53], [3.76, 8.83, 29.69], [4.79, 11.29, 29.49], [0.91, 11.03, 28.74], [0.66, 6.36, 28.57], [5.44, 8.13, 28.37], [2.95, 7.1, 28.34], [1.59, 8.87, 28.17], [3.37, 10.36, 27.98], [5.63, 10.11, 27.24], [4.67, 6.4, 26.96], [0.79, 6.15, 26.26], [2.57, 7.62, 26.05], [1.2, 9.39, 25.9], [4.86, 8.38, 25.84], [3.49, 10.14, 25.69], [3.23, 5.47, 25.48], [1.37, 11.39, 24.75], [0.44, 7.68, 24.47], [2.69, 7.39, 23.75], [4.45, 8.92, 23.61], [3.05, 10.7, 23.32], [0.56, 9.69, 23.29], [3.36, 5.22, 23.18], [5.11, 6.73, 22.99], [1.25, 6.5, 22.19], [2.24, 8.95, 22.08], [4.66, 8.61, 21.4], [0.12, 10.11, 20.71], [2.9, 5.7, 20.82], [2.93, 10.12, 20.31], [5.09, 6.49, 20.66], [0.73, 7.91, 20.24], [3.01, 7.89, 20.03], [1.16, 4.1, 31.54], [3.33, 3.71, 31.25], [5.09, 5.21, 30.93], [1.53, 0.75, 30.9], [5.31, 0.06, 31.03], [3.76, 1.57, 30.63], [5.62, 2.94, 30.53], [1.71, 2.68, 29.69], [2.75, 5.15, 29.49], [5.0, 4.89, 28.74], [4.75, 0.21, 28.57], [3.4, 1.99, 28.37], [0.91, 0.95, 28.34], [5.68, 2.73, 28.17], [1.32, 4.21, 27.98], [3.58, 3.96, 27.24], [2.62, 0.25, 26.96], [4.87, 0.01, 26.26], [0.52, 1.48, 26.05], [5.29, 3.24, 25.9], [2.82, 2.24, 25.84], [1.45, 4.0, 25.69], [1.18, 17.76, 25.48], [5.5, 5.21, 24.75], [4.58, 1.51, 24.54], [0.72, 1.27, 23.79], [2.47, 2.76, 23.61], [1.08, 4.52, 23.38], [4.76, 3.47, 23.35], [1.38, 17.52, 23.18], [3.2, 0.55, 23.1], [5.51, 0.3, 22.32], [0.3, 2.75, 21.98], [2.57, 2.31, 21.45], [4.31, 3.86, 21.09], [0.52, 17.4, 20.8], [0.4, 4.77, 20.91], [3.26, 18.38, 21.01], [4.87, 1.45, 20.56], [1.11, 1.04, 20.34], [5.24, 16.38, 31.54], [1.29, 15.99, 31.25], [3.05, 17.5, 30.93], [5.61, 13.04, 30.9], [3.27, 12.35, 31.03], [1.71, 13.85, 30.63], [3.57, 15.22, 30.53], [5.8, 14.97, 29.69], [0.71, 17.43, 29.49], [2.96, 17.17, 28.74], [2.71, 12.5, 28.57], [1.36, 14.28, 28.37], [5.0, 13.24, 28.34], [3.63, 15.02, 28.17], [5.41, 16.5, 27.98], [1.54, 16.25, 27.24], [0.58, 12.54, 26.96], [2.83, 12.3, 26.26], [4.61, 13.77, 26.05], [3.24, 15.53, 25.9], [0.77, 14.53, 25.84], [5.53, 16.29, 25.69], [5.27, 11.61, 25.48], [3.46, 17.46, 24.77], [2.47, 13.82, 24.49], [4.75, 13.64, 23.75], [0.42, 15.03, 23.45], [5.16, 16.78, 23.34], [2.75, 15.72, 23.22], [5.36, 11.46, 23.14], [1.08, 12.88, 22.92], [3.33, 12.72, 22.3], [4.47, 15.1, 21.83], [0.52, 14.75, 20.98], [2.35, 16.14, 20.96], [5.01, 12.27, 20.87], [4.51, 16.53, 19.76], [1.22, 12.55, 20.68], [2.89, 14.04, 20.35], [4.95, 14.14, 19.46]], "largest_force_eV_per_A": 0.03}, "run_times": ["structure search with the learned potential PET-MAD and D3 (240 atoms): 1,180 s on 16 vCPUs (AMD EPYC).", "r²SCAN+rVV10 relaxation of a slab in our DFT code, 7 runs (120 to 240 atoms): 248 to 1,780 s each on 16 vCPUs (AMD EPYC, Intel Xeon).", "r²SCAN+rVV10 single point of a slab in our DFT code, 3 runs (240 atoms): 340 to 555 s each on 60 vCPUs (AMD EPYC, Intel Xeon).", "r²SCAN+rVV10 single point of a slab in our DFT code, 4 runs (120 atoms): 116 to 161 s each on 16 vCPUs (AMD EPYC, Intel Xeon)."]}